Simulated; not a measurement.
{"formula": "ScNiRhIn", "space_group": "F-43m", "property": "relaxed structure and formation energy", "method": {"name": "r²SCAN", "program": "dft", "known_error": "On magnetic metals in our tests, it missed measured formation enthalpies by 0.08 eV per atom and volumes by 2% on average. Its competing phases and elements may have used any of our builds. Put on one zero, their energies agreed within 0.13 meV per atom in nine of ten, but about one magnetic run in fifty ended in another state."}, "notes": ["A learned potential took the relaxation's first steps, and DFT finished it. No distortion of lower symmetry was looked for, except any that an order of spins or orbitals brings, so the crystal may be unstable against one.", "The hull is built from a list of measured and predicted phases of these elements, in the same method. Most of those were relaxed by a learned potential and then loosely by DFT, which in a few left the potential's cell as it was.", "In our tests the cohesive energies of 22 transition metals missed by 0.4 eV per atom on average, and a compound carries its elements' errors in proportion.", "The states at the Fermi level are averaged over about 0.1 eV.", "The formation energy is relative to hcp Sc (ferromagnetic in r²SCAN, unlike the real metal; the moments lower that metal by about 40 meV per Sc atom), ferromagnetic fcc Ni, fcc Rh and tetragonal In.", "Our list of phases has no other structure of this formula, so none was compared."], "caution": "Some of these results are doubtful; see the notes after them.", "structure": {"cell": {"a": 6.334}, "sites": [["Sc", "4a", 0, 0, 0], ["Ni", "4c", 0.25, 0.25, 0.25], ["Rh", "4d", 0.75, 0.75, 0.75], ["In", "4b", 0.5, 0.5, 0.5]], "relaxed_in": "r²SCAN", "before_relaxation": {"source": "a calculated one from the Open Quantum Materials Database", "space_group": "F-43m", "cell": {"a": 6.378}, "sites": [["Sc", "4a", 0, 0, 0], ["Ni", "4c", 0.25, 0.25, 0.25], ["Rh", "4d", 0.75, 0.75, 0.75], ["In", "4b", 0.5, 0.5, 0.5]]}}, "values": {"formation_energy_eV_per_atom": -0.642, "energy_above_hull_meV_per_atom": 54, "cohesive_energy_eV_per_atom": 4.77, "band_gap_eV": 0.0, "states_at_fermi_level_per_eV_per_atom": 0.74, "unenhanced_sommerfeld_coefficient_mJ_per_K2_per_mol_of_atoms": 1.74, "density_g_per_cm3": 8.4, "volume_Å3_per_atom": 15.88, "magnetic_order": "ferromagnetic", "kind_of_order_is_decided_in_this_method": false, "net_moment_μB_per_formula_unit": 0.57, "dimensions_of_bonding": 3, "is_polar": false, "nearest_neighbours_Å": {"Ni–In": 2.74, "Sc–Ni": 2.74, "Sc–Rh": 2.74}, "neighbours": {"Sc": "4 Ni at 2.74 Å, 4 Rh at 2.74 Å and 6 In at 3.17 Å", "Ni": "4 Sc at 2.74 Å, 4 In at 2.74 Å and 6 Rh at 3.17 Å", "Rh": "4 Sc at 2.74 Å, 4 In at 2.74 Å and 6 Ni at 3.17 Å", "In": "4 Ni at 2.74 Å, 4 Rh at 2.74 Å and 6 Sc at 3.17 Å"}, "lowest_mixture_of_other_formulas": [{"formula": "ScRh2In", "space_group": "Fm-3m", "share_of_atoms": 0.417, "formation_energy_eV_per_atom": -0.926, "structure_is_from": "the Materials Project"}, {"formula": "ScNi4In", "space_group": "F-43m", "share_of_atoms": 0.312, "formation_energy_eV_per_atom": -0.4, "structure_is_from": "the Materials Project"}, {"formula": "Sc3Ni2In4", "space_group": "P-6", "share_of_atoms": 0.188, "formation_energy_eV_per_atom": -0.542, "structure_is_from": "our own calculations"}, {"formula": "Sc3Rh4In", "space_group": "Im-3m", "share_of_atoms": 0.083, "formation_energy_eV_per_atom": -1.007, "structure_is_from": "our own calculations"}], "energy_above_that_mixture_meV_per_atom": 54}, "notes_on_the_results": {"notes": ["The magnetic order is undecided, since the lowest states are too close to rank with confidence. DFT often gives a metal weak moments that the real one lacks, so this one's may not be real."]}, "run_times": {"relaxation_and_ground_state": ["The learned potential PET-OMat, first guess at the structure, which DFT may not use (4 atoms): 8 s on 4 vCPUs (AMD EPYC).", "r²SCAN single point, 14 runs: from 4 s (4 atoms, 8×8×8 k-mesh, light settings) to 31 s (8 atoms, 256 k-points, spin-polarised, light settings) on 4 vCPUs (AMD EPYC), summing to 2.9 min.", "r²SCAN relaxation, 3 runs (4 atoms): from 10 s (9×9×9 k-mesh, 5 steps) to 24 s (15×15×15 k-mesh, 5 steps) on 4 vCPUs (AMD EPYC), summing to 52 s.", "r²SCAN relaxation, 2 runs (4 atoms, 15×15×15 k-mesh, spin-polarised): 11 s (2 steps) and 14 s (5 steps) on 16 vCPUs (AMD EPYC).", "r²SCAN single point, 3 runs (8 atoms, 256 k-points, spin-polarised, light settings): 32 s to 3.0 min each on 4 vCPUs (AMD EPYC), summing to 4.3 min.", "r²SCAN single point with band energies (4 atoms, 15×15×15 k-mesh, bands at 132 k-points, spin-polarised): 31 s on 4 vCPUs (AMD EPYC).", "Together these used 41 vCPU-minutes."]}}